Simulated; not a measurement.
{"formula": "TiAu4", "space_group": "I4/m", "property": "magnetic ordering temperature, exchange couplings and magnons", "method": {"name": "r²SCAN linear response, with a classical Monte Carlo", "program": "The DFT code and UppASD 6.0.2"}, "notes": ["The spins are turned slightly, with all the electrons free to relax, and the energy is mapped on E = −Σ J e·e over pairs of unit vectors, so a positive J favours parallel spins.", "The Curie–Weiss temperature is much rougher than an ordering temperature, and can have the wrong sign where couplings compete.", "A coupling's neighbours are the number of such pairs that an atom of its first site has, on average.", "The values leave out spin–orbit coupling."], "caution": "Some of these results are doubtful; see the notes after them.", "values": {"neel_temperature_K": 116, "mean_field_temperature_K": 141, "curie_weiss_temperature_K": -156, "model_keeps_the_order": true, "magnon_bandwidth_meV": 157, "fastest_magnon_speed_km_per_s": 73, "mean_spins_with_what_they_induce_μB": {"Ti": 0.56}, "chief_couplings": [{"pair": "Ti–Ti", "distance_Å": 4.01, "neighbours": 2, "spins": "parallel", "J_meV": -0.7}, {"pair": "Ti–Ti", "distance_Å": 5.02, "neighbours": 8, "spins": "opposed", "J_meV": -4.13}, {"pair": "Ti–Ti", "distance_Å": 6.51, "neighbours": 4, "spins": "parallel", "J_meV": 0.39}, {"pair": "Ti–Ti", "distance_Å": 7.57, "neighbours": 8, "spins": "opposed", "J_meV": -0.61}, {"pair": "Ti–Ti", "distance_Å": 7.65, "neighbours": 8, "spins": "parallel", "J_meV": -0.67}, {"pair": "Ti–Ti", "distance_Å": 8.02, "neighbours": 2, "spins": "parallel", "J_meV": 1.51}, {"pair": "Ti–Ti", "distance_Å": 16.03, "neighbours": 2, "spins": "parallel", "J_meV": 0.44}]}, "structure": {"cell": {"a": 6.511, "c": 4.008}, "sites": [["Ti", "2a", 0, 0, 0], ["Au", "8h", 0.2061, 0.3949, 0]], "relaxed_in": "r²SCAN", "starting_structure": "a calculated one from the Materials Project"}, "ground_state": {"method": "r²SCAN", "program": "dft", "energy_above_hull_meV_per_atom": 0, "magnetic_order": "antiferromagnetic"}, "notes_on_the_results": {"notes": ["The state that began with all its spins parallel has moments of quite other sizes, and lies 13 meV per spin above this order in r²SCAN, which is far less than in the model. So its spins don't follow the model, and none of these values can be relied on.", "In this calculation it is a metal.", "All of one atom's couplings add up to: Ti +36.5 meV. In such a sum each counts as positive where it favours this order. The model fades them out between 12 and 24 Å, and each sum is of the faded ones, though the chief couplings are given whole. In the model, parallel spins lie 38 meV per spin above this order, with the structure held.", "In the model this order is stable against every small turn, so no spiral, canting or other order lies lower.", "Moments this small change their size as they turn, which the model leaves out, so the temperatures may be wrong by a factor of two or more.", "The magnons are from linear spin-wave theory without anisotropy. The higher magnons would be broadened by the electrons' spin flips. The model holds these small moments at a fixed size, so its magnons may be far off.", "The response is on a k-mesh of 512 points, with a smearing of 0.1 eV.", "A metal's distant couplings converge slowly. In our test on 142 metals of up to 16 atoms, by the force theorem, a k-mesh 1.5 times as fine, with the couplings faded out by 36 Å, changed the mean-field temperature by a median 1%. It changed those stiffnesses and magnon speeds that we would give as values by a median 3%, and one in ten by over 14%, and it reversed the order's stability against small turns in 9 of the metals.", "The remaining notes are on the crystal's structure and ground state.", "Learned potentials relaxed some other structures of this formula and put them higher, and DFT didn't calculate them, so one may still be lower.", "Only some starts reach its moments, and DFT often gives such a metal moments that the real one lacks, so this one's may not be real."]}, "run_times": {"this_property": ["r²SCAN single point (10 atoms, 80 k-points, spin-polarised, light settings): 31 s on 4 vCPUs (Intel Xeon).", "r²SCAN single point with exchange couplings (10 atoms, 512 k-points, spin-polarised): 99 s on 16 vCPUs (Intel Xeon).", "UppASD, classical Heisenberg Monte Carlo temperature scan with the model's ground state and spin waves (2 spins and 694 couplings per cell, supercells of some thousands of spins): 4.7 min on 2 vCPUs (AMD EPYC).", "Together these used 38 vCPU-minutes."]}}